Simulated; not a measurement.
{"formula": "C2H5KN3O4PS", "space_group": "P-1", "property": "orbital make-up of the electronic states", "method": {"name": "r²SCAN+rVV10, with Löwdin's projections of the states", "program": "our DFT code", "known_error": "In our tests on 61 crystals, our DFT code and VASP agreed within 0.05 eV on a centre and 1 point on a share nine times in ten, but another choice of orbitals often changes a share by 10 to 60% of itself, and typically moves a centre by 0.1 eV, or by 0.3 for an early metal's d and 0.7 for a metal's p."}, "notes": ["Our DFT code projects the states on free atoms' orbitals, made orthogonal by Löwdin's method, and our own script averages over energy, so counts and shares are approximate.", "A shell's centre is the mean energy of the middle 80% of its filled states, over all its element's atoms, and its marks are the means around their 10% and 90% points. Its count includes its share of the bonds, so a formally empty shell has one too.", "Energies are from the valence-band top, and states are counted down to −12 eV, or −17 for K 3p. A shell may have gaps between its marks, so its centre is a mean and needn't be a level. Weight in a distant band can pull a mark far out, and the centre too.", "The shares of the highest filled and the lowest empty state are means over any states that are degenerate with them. Those within 0.3 eV can differ, since a flatter band nearby can outweigh that state.", "The rest of the states lies in shells that aren't named, such as most elements' outer s, or in no orbital, as between the atoms. Most metals' empty p shells aren't projected on, so their neighbours' counts and shares take in part of that weight.", "The remaining notes are on the crystal's structure and ground state.", "The gap in r²SCAN+rVV10 is typically 20 to 30% too narrow, by our tests."], "values": {"filled_shells": {"K 3p": {"electrons_per_atom": 6.0, "centre_eV": -11.7, "lower_mark_eV": -11.8, "upper_mark_eV": -11.6}, "C 2p": {"electrons_per_atom": 1.7, "centre_eV": -6.92, "lower_mark_eV": -10.8, "upper_mark_eV": -4.7}, "P 3p": {"electrons_per_atom": 1.6, "centre_eV": -6.24, "lower_mark_eV": -10.2, "upper_mark_eV": -2.2}, "O 2p": {"electrons_per_atom": 4.9, "centre_eV": -3.5, "lower_mark_eV": -7.2, "upper_mark_eV": -1.4}, "N 2p": {"electrons_per_atom": 4.0, "centre_eV": -5.71, "lower_mark_eV": -10.7, "upper_mark_eV": -1.4}, "H 1s": {"electrons_per_atom": 0.4, "centre_eV": -7.71, "lower_mark_eV": -10.4, "upper_mark_eV": -5.3}, "S 3p": {"electrons_per_atom": 4.7, "centre_eV": -0.95, "lower_mark_eV": -4.1, "upper_mark_eV": 0.0}}, "shares_within_0.3_eV_of_the_valence_band_top_percent": {"S 3p": 76, "O 2p": 13, "N 2p": 6, "P 3p": 2, "the rest": 3}, "shares_within_0.3_eV_of_the_conduction_band_bottom_percent": {"C 2p": 49, "O 2p": 25, "N 2p": 14, "P 3p": 2, "the rest": 9}, "shares_of_the_highest_filled_state_percent": {"S 3p": 74, "O 2p": 15, "N 2p": 7, "P 3p": 1, "the rest": 2}, "shares_of_the_lowest_empty_state_percent": {"C 2p": 46, "O 2p": 24, "N 2p": 13, "P 3p": 3, "the rest": 12}}, "structure": {"cell": {"a": 5.978, "b": 6.793, "c": 10.458, "alpha": 87.25, "beta": 78, "gamma": 77.06}, "sites": [["K", "2i", 0.0198, 0.1759, 0.1774], ["C", "2i", 0.2878, 0.498, 0.3558], ["C", "2i", 0.3309, 0.7847, 0.4787], ["P", "2i", 0.4289, 0.2651, 0.769], ["O", "2i", 0.19, 0.355, 0.3599], ["O", "2i", 0.259, 0.8829, 0.5814], ["O", "2i", 0.3878, 0.7945, 0.9157], ["O", "2i", 0.4078, 0.8861, 0.1632], ["N", "2i", 0.2163, 0.6408, 0.4538], ["N", "2i", 0.4698, 0.5202, 0.2588], ["N", "2i", 0.4767, 0.1942, 0.6109], ["H", "2i", 0.067, 0.6329, 0.5226], ["H", "2i", 0.3845, 0.8009, 0.0094], ["H", "2i", 0.3932, 0.0842, 0.5918], ["H", "2i", 0.4568, 0.9093, 0.8811], ["H", "2i", 0.4846, 0.5895, 0.8133], ["S", "2i", 0.0966, 0.3173, 0.8498]], "relaxed_in": "r²SCAN+rVV10", "starting_structure": "a calculated one from the Materials Project"}, "ground_state": {"method": "r²SCAN+rVV10", "program": "our DFT code", "energy_above_hull_meV_per_atom": 83, "magnetic_order": "none"}, "notes_on_the_results": {"notes": ["What a shell has below the lowest energy that is counted, as in the 2s bands of N, O and F, is left out, so its count can be short. That limit may run through a band here, so the marks and centres of C 2p, P 3p, N 2p and H 1s may depend on it.", "The highest energy at which K 3p holds most of the states is −11.60 eV, and the next band begins 0.05 eV above that."]}, "run_times": {"this_property": ["Our DFT code, r²SCAN+rVV10 single point with density of states (34 atoms, 60 k-points, 540-point k-mesh for the density of states): 79 s on 16 vCPUs (AMD EPYC)."]}}